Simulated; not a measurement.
{"formula": "LaOBr", "space_group": "P4/nmm", "property": "the band gap in LAK, TASK, mTASK or HLE17, semilocal stand-ins for a hybrid", "method": {"name": "a meta-GGA made for gaps, starting from the crystal as relaxed in r²SCAN", "program": "VASP 6.6.1", "settings": {"functional": "mTASK"}, "run_in": "mTASK", "in_general": "Each meta-GGA is self-consistent on the ground state's structure and magnetic order, without spin–orbit coupling. Against measured gaps, our mean signed errors for s–p semiconductors and for insulators over 4.5 eV were: TASK +0.1 and −0.5 eV, mTASK +0.4 and +0.5, LAK −0.2 and −2.4, HLE17 −0.3 and −1.7, and r²SCAN −0.6 and −2.5. All were low for oxides with empty d shells, and TASK averaged −0.7 in oxides and fluorides. VASP gives the levels, and our own scripts find the band edges. Any check in GPAW calls Libxc through a wrapper of our own for LAK and HLE17, and makes some of its PAW files afresh."}, "structure": {"origin_choice": 2, "cell": {"a": 4.142, "c": 7.647}, "sites": [["La", "2c", 0.25, 0.25, 0.1572], ["O", "2a", 0.75, 0.25, 0], ["Br", "2c", 0.25, 0.25, 0.6427]], "relaxed_in": "r²SCAN", "starting_structure": "a measured one from the Crystallography Open Database"}, "values": {"band_gap_in_mTASK_in_eV": 5.5, "excess_of_the_least_direct_gap_over_the_band_gap_in_mTASK_in_eV": 0}, "notes_on_the_results": {"notes": ["Band gap in mTASK, by VASP, on the structure that r²SCAN gave: 5.50 eV, direct, at Γ.", "Band gap in r²SCAN itself, by our DFT code in the ground state: 4.29 eV, direct, at Γ."]}, "run_times": {"this_calculation": ["VASP, mTASK ground state and band-edge search (6 atoms, 64 k-points): 96 s on 16 vCPUs (AMD EPYC)."]}}